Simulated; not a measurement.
{"formula": "Ga7Al", "space_group": "Fm-3m", "property": "optical response and colour of a metal", "method": {"name": "r²SCAN", "program": "dft", "known_error": "In our tests on 21 metals, its reflectance near 633 nm missed the measured one by 4 percentage points in the median, but by 19 to 28 in copper, TiN and AuAl₂, and in an earlier test by 38 in VN."}, "notes": ["The spectrum is that of independent particles, without local fields or spin–orbit coupling. The free electrons' damping isn't calculated, but taken as 0.1 eV. The transitions between bands are smeared by 0.1 eV, and their lifetimes, which would smooth peaks and dips, are left out.", "A reflectance is a flat surface's at normal incidence, and the colour is that of its mirror reflection in daylight. They and ε are means over polarisations. The film is free-standing and has that mean ε, and the sunlight is AM1.5G. The sphere is far smaller than the wavelength, and a value for a range is a mean over photon energy.", "The lowest plasmon is taken as the first energy at which ε₁ rises through zero with an ε₂ under 2, or under 5 if that zero is sharp. The strongest peak of energy loss can lie far higher. Over 8 eV ε₁ often grazes zero, so the plasmon can be many eV wide, and another zero could have counted. Its energy hasn't been tested against measurement."], "values": {"unscreened_plasma_energy_of_free_electrons_eV": 11.42, "lowest_plasmon_eV": 13.92, "interband_onset_eV": null, "reflectance_percent": {"450 nm": 94, "550 nm": 95, "633 nm": 94, "650 nm": 94}, "permittivity_at_633_nm": {"ε1": -63, "ε2": 15}, "interband_ε2": {"0.5 eV": 158, "0.75 eV": 108, "1 eV": 73, "1.25 eV": 66, "1.5 eV": 31, "2 eV": 13, "3 eV": 3.7, "5 eV": 0.75}, "plasmonic_quality_−ε1/ε2_at_633_nm": 4.2, "colour_CIELAB": {"L*": 98, "a*": 0, "b*": 0, "C*": 0}, "sunlight_absorbed_by_an_opaque_piece_percent": 6, "daylight_through_a_10_nm_film_percent": 8, "absorption_of_a_small_sphere_in_water_um2_per_um3": {"400 to 700 nm": 1.5, "700 to 1350 nm": 0.44}, "mean_interband_ε2_from_800_to_2500_nm": 81}, "structure": {"cell": {"a": 8.245}, "sites": [["Ga", "4a", 0, 0, 0], ["Ga", "24d", 0, 0.25, 0.25], ["Al", "4b", 0.5, 0.5, 0.5]], "relaxed_in": "r²SCAN", "starting_structure": "a calculated one from the Alexandria database"}, "ground_state": {"method": "r²SCAN", "program": "dft", "energy_above_hull_meV_per_atom": 140, "magnetic_order": "none"}, "notes_on_the_results": {"notes": ["With the transitions between bands, the lowest plasmon lies at 13.92 eV, where the mean ε₁ rises through zero and ε₂, with the free electrons' part, is 0.03.", "The mean ε₂ of the transitions between bands is already over 1 at 0.3 eV, the lowest energy that is looked at, so no onset is given. But it falls under 1 higher up. Counting only energies below 5 eV, it stays there longest from 4.55 eV, and that stretch lasts up to 18 eV, as far as is looked. A clear window, in which it stays under 1 just above the plasmon, is looked for only where the plasmon lies under 5 eV.", "The absorption of a small sphere of it in water has no strong, clear peak between 0.5 and 5 eV, but rises to 15 μm² per μm³ by 5 eV. The sphere's plasmon needs ε₁ near −3.5 and a small ε₂."]}, "run_times": {"this_property": ["r²SCAN single point with independent-particle optics (8 atoms, 432 k-points, 92 bands, k·p interpolation between the k-points): 38 s on 4 vCPUs (AMD EPYC)."]}}